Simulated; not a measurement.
{"material": "amorphous Nb₅₀Zr₅₀ oxide", "family": "optical oxide films and glasses", "design": {"base": "Zr", "second": "Nb", "second_percent": 50, "third": null, "third_percent": 0, "fourth": null, "fourth_percent": 0}, "nominal_atomic_percent": {"Nb": 15.38, "O": 69.23, "Zr": 15.38}, "method": "One cell of this glass, which learned potentials quenched from the melt and DFT then relaxed. One cell's values scatter about the glass's. Springs kept the hot anions from pairing. So fast a quench leaves more disorder than a real glass has, and the composition may really crystallise or unmix. VASP then calculated the cells in r²SCAN+rVV10 at one k-point, without spin. A cell counts as relaxed if no force is over 0.15 eV/Å. A learned potential proposes how the ions follow a strain or a field, and directions in which it slides are pinned. That can leave one cell's modulus a fifth too high. The moduli are Voigt's averages, an upper bound. Neighbours are counted within 1.32 times the cation's usual distance to its three nearest anions, and their means are over the cations. The mean bond length averages each kind of bond's median. The formation energy is from the elements' crystals and molecules, whose runs had their own cutoff and k-meshes, with no correction. The electrons' responses are plain r²SCAN's. The spectrum is of independent electrons on a finer mesh, with the empty bands raised by HSE06's shift. Tauc's line is fitted where α is 30,000 to 200,000 per cm, and no gap is given where it ends well below the cells' lowest transitions. The index is at 633 nm, from ε∞ in a finite field, with that spectrum's dispersion.", "check_against_measurements": {"summary": "Against measurements on dense films and bulk glasses of oxides and oxynitrides, this method's mean error, and its root-mean-square error in a change, were: density 1% low and 5% (45 cases); Young's modulus 18% low and 21% (29 cases); index 1% high and 3% (34 cases); dielectric constant κ 3% low and 37% (76 cases); Tauc gap 13% low and 23% (31 cases, and 1 with no value). Over amorphous materials of all sorts, they were 1% high and 2% for 50 bond lengths, and 1% high and 13% for 53 coordination numbers. No formation energy or thermal conductivity was compared.", "properties": {"density": {"bar": "met", "least_change_taken_as_resolved": "12%"}, "Young's modulus": {"bar": "missed, with an error in a change of 21% (23% among films), against a bar of 11% and 64% for predicting no change", "least_change_taken_as_resolved": "26%"}, "refractive index": {"bar": "missed, with an error in a change of 4.1% among films, against a bar of 3.5% and 19% for predicting no change", "least_change_taken_as_resolved": "7%"}, "dielectric constant κ": {"bar": "missed, with an error in a change of 37% (45% among films), against a bar of 15% and 90% for predicting no change", "least_change_taken_as_resolved": "57%"}, "Tauc gap": {"bar": "missed, with an error in a change of 23%, against a bar of 9% and 39% for predicting no change", "least_change_taken_as_resolved": "26%"}, "mean bond length": {"bar": "missed, with an error in a change of 2.7% among films, against a bar of 2% and 22% for predicting no change", "least_change_taken_as_resolved": "4%"}, "mean coordination number": {"bar": "missed, with an error in a change of 13% (15% among films), against a bar of 10% and 69% for predicting no change", "least_change_taken_as_resolved": "17%"}}}, "known_limit": "In the comparison with measurements, five of nine films with much La or Zr had a calculated κ of 1.6 to 1.8 times the measured one, though two of LaLuO₃ had a third too little. So a rise in κ that comes from adding either may not be real.", "atoms_in_the_cell": {"Nb": 16, "O": 72, "Zr": 16}, "density_g_per_cm3": 4.887, "youngs_modulus_gpa": 108.277, "mean_coordination": 6.125, "mean_bond_length_angstrom": 2.072, "formation_energy_ev_per_atom": -3.243, "static_dielectric_constant": 21.693, "refractive_index": 2.173, "tauc_gap_ev": 4.366, "bulk_modulus_gpa": 94.193, "shear_modulus_gpa": 41.377, "electronic_dielectric_constant": 4.515, "hse06_gap_between_levels_at_gamma_ev": 4.16, "failures": [], "structure_from_the_learned_potential": {"cubic_cell_side_angstrom": 11.176, "positions_angstrom": {"Nb": [[2.796, 10.5, 4.925], [1.524, 1.673, 2.547], [6.903, 4.714, 9.716], [3.299, 7.519, 6.285], [7.16, 0.524, 7.632], [5.749, 9.375, 0.73], [0.8, 7.669, 0.602], [9.814, 8.759, 7.218], [8.443, 6.728, 4.996], [8.794, 3.01, 5.17], [4.229, 1.219, 9.292], [10.114, 4.837, 9.538], [1.872, 4.877, 2.47], [1.445, 2.201, 5.927], [10.607, 10.813, 11.105], [6.318, 9.434, 5.563]], "O": [[11.055, 0.106, 9.349], [7.471, 3.054, 10.031], [6.677, 9.866, 7.629], [4.526, 3.402, 5.634], [8.517, 1.85, 6.688], [0.331, 8.675, 8.105], [3.15, 8.484, 4.648], [6.988, 0.105, 5.566], [0.311, 2.908, 1.864], [9.657, 1.349, 0.353], [5.308, 1.062, 3.349], [7.358, 2.212, 1.316], [5.094, 8.324, 6.669], [2.626, 0.524, 10.093], [8.707, 10.355, 10.936], [7.273, 8.286, 1.316], [5.681, 1.611, 7.333], [5.601, 4.488, 8.421], [8.839, 8.286, 8.683], [3.379, 2.53, 8.274], [2.063, 8.51, 1.71], [6.131, 0.423, 9.401], [9.342, 2.358, 3.586], [10.936, 6.637, 10.11], [5.617, 6.331, 3.16], [10.187, 7.136, 6.009], [8.513, 5.167, 8.642], [5.808, 8.702, 3.991], [4.64, 10.599, 5.427], [4.206, 9.648, 10.67], [8.423, 6.94, 3.244], [2.229, 7.153, 10.568], [4.316, 9.68, 2.041], [2.805, 4.832, 0.829], [9.894, 4.341, 0.117], [2.92, 5.447, 8.793], [2.075, 10.831, 3.266], [6.903, 5.876, 5.495], [6.238, 11.156, 0.891], [4.783, 7.338, 0.938], [1.721, 10.064, 6.309], [1.265, 9.612, 10.568], [4.814, 2.121, 10.801], [1.071, 1.094, 7.41], [8.097, 8.529, 5.775], [2.539, 3.174, 3.16], [0.713, 0.22, 1.233], [0.59, 4.957, 4.031], [9.287, 4.862, 5.291], [2.916, 8.272, 8.089], [4.166, 5.908, 5.974], [5.282, 3.779, 2.743], [1.956, 3.972, 6.294], [2.973, 6.098, 3.283], [3.153, 1.21, 1.522], [9.722, 10.551, 6.974], [10.34, 8.769, 0.543], [5.04, 7.069, 9.327], [8.106, 4.633, 2.136], [0.714, 1.543, 4.336], [5.753, 4.978, 0.105], [7.868, 6.303, 10.848], [0.171, 5.284, 8.032], [6.94, 3.115, 4.887], [1.601, 6.704, 6.477], [3.805, 10.677, 8.201], [6.607, 8.98, 10.166], [3.079, 1.27, 5.426], [0.549, 6.184, 1.631], [8.538, 0.865, 8.933], [10.728, 2.967, 6.229], [10.48, 3.044, 9.051]], "Zr": [[10.222, 1.493, 7.906], [6.971, 6.118, 1.618], [5.273, 1.49, 5.225], [5.519, 4.723, 4.471], [3.837, 4.263, 7.414], [0.165, 5.208, 5.885], [9.278, 3.085, 1.595], [7.612, 1.006, 10.85], [2.682, 10.434, 0.828], [3.984, 6.001, 10.659], [1.334, 6.832, 8.688], [1.784, 10.36, 8.555], [5.265, 2.123, 1.716], [5.052, 8.97, 8.769], [8.474, 8.243, 10.71], [4.161, 7.731, 2.854]]}}, "structure_relaxed_by_dft": {"cubic_cell_side_angstrom": 11.167, "positions_angstrom": {"Nb": [[2.795, 10.491, 4.921], [1.545, 1.664, 2.545], [6.894, 4.707, 9.707], [3.28, 7.537, 6.302], [7.184, 0.498, 7.617], [5.771, 9.328, 0.737], [0.804, 7.676, 0.63], [9.782, 8.771, 7.184], [8.413, 6.716, 4.994], [8.769, 3.016, 5.165], [4.254, 1.2, 9.264], [10.076, 4.87, 9.547], [1.857, 4.833, 2.445], [1.436, 2.216, 5.917], [10.61, 10.806, 11.093], [6.308, 9.424, 5.552]], "O": [[11.054, 0.103, 9.336], [7.474, 3.051, 10.041], [6.708, 9.819, 7.601], [4.491, 3.409, 5.638], [8.501, 1.879, 6.701], [0.298, 8.697, 8.094], [3.135, 8.479, 4.644], [6.988, 0.11, 5.565], [0.358, 2.944, 1.864], [9.649, 1.331, 0.35], [5.308, 1.043, 3.371], [7.361, 2.184, 1.328], [5.072, 8.322, 6.667], [2.639, 0.52, 10.076], [8.717, 10.331, 10.885], [7.298, 8.259, 1.309], [5.69, 1.597, 7.355], [5.553, 4.474, 8.454], [8.82, 8.25, 8.64], [3.38, 2.524, 8.276], [2.074, 8.515, 1.732], [6.135, 0.324, 9.37], [9.338, 2.35, 3.592], [10.868, 6.707, 10.121], [5.592, 6.331, 3.138], [10.165, 7.142, 5.995], [8.483, 5.161, 8.611], [5.783, 8.686, 3.99], [4.63, 10.588, 5.449], [4.222, 9.646, 10.65], [8.392, 6.902, 3.239], [2.21, 7.129, 10.581], [4.332, 9.672, 2.031], [2.785, 4.814, 0.804], [9.91, 4.335, 0.126], [2.894, 5.479, 8.779], [2.112, 10.834, 3.244], [6.862, 5.879, 5.484], [6.257, 11.108, 0.898], [4.777, 7.352, 0.918], [1.716, 10.052, 6.312], [1.266, 9.587, 10.564], [4.908, 2.055, 10.784], [1.078, 1.093, 7.392], [8.093, 8.534, 5.74], [2.573, 3.154, 3.167], [0.737, 0.241, 1.218], [0.619, 4.946, 4.05], [9.268, 4.864, 5.311], [2.889, 8.298, 8.112], [4.128, 5.921, 5.97], [5.297, 3.78, 2.718], [1.937, 3.983, 6.327], [2.958, 6.08, 3.251], [3.182, 1.209, 1.508], [9.65, 10.575, 6.969], [10.342, 8.796, 0.582], [5.041, 7.069, 9.309], [8.11, 4.606, 2.13], [0.719, 1.532, 4.32], [5.752, 4.988, 0.11], [7.896, 6.271, 10.841], [0.152, 5.312, 8.059], [6.915, 3.133, 4.896], [1.576, 6.731, 6.483], [3.822, 10.677, 8.173], [6.637, 8.941, 10.162], [3.068, 1.264, 5.424], [0.541, 6.174, 1.625], [8.53, 0.88, 8.931], [10.722, 2.951, 6.196], [10.454, 3.075, 9.03]], "Zr": [[10.22, 1.513, 7.91], [6.972, 6.095, 1.618], [5.252, 1.497, 5.243], [5.474, 4.727, 4.454], [3.809, 4.271, 7.423], [0.164, 5.226, 5.897], [9.281, 3.065, 1.596], [7.586, 0.991, 10.834], [2.715, 10.431, 0.814], [3.985, 5.997, 10.632], [1.303, 6.873, 8.703], [1.784, 10.351, 8.545], [5.276, 2.095, 1.725], [5.081, 8.988, 8.771], [8.517, 8.214, 10.68], [4.126, 7.726, 2.848]]}}, "run_times": ["melt and quench on the learned potential PET-MAD-S 1.6 (with VASP's single points, to correct its pressure), 6 runs (104 atoms): 6,371 to 9,481 s each on 4 vCPUs (AMD EPYC).", "r²SCAN+rVV10 relaxation in VASP, 6 runs (104 atoms): 423 to 1,470 s each on 16 vCPUs (AMD EPYC, Intel Xeon).", "r²SCAN response to a field in VASP, 4 runs (104 atoms): 3,438 to 4,206 s each on 16 vCPUs (AMD EPYC).", "r²SCAN+rVV10 force constants in VASP, 4 runs (104 atoms): 559 to 799 s each on 16 vCPUs (AMD EPYC, Intel Xeon).", "r²SCAN+rVV10 elastic constants in VASP, 6 runs (104 atoms): 889 to 1,486 s each on 16 vCPUs (AMD EPYC, Intel Xeon).", "HSE06 levels in VASP, 4 runs (104 atoms): 270 to 340 s each on 16 vCPUs (AMD EPYC, Intel Xeon).", "r²SCAN optical spectrum in VASP, 4 runs (104 atoms): 710 to 1,347 s each on 16 vCPUs (AMD EPYC)."]}